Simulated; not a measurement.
{"formula": "Pd5Pt3", "space_group": "R-3m", "property": "a calculation that gave no result", "of": {"calculation": "the spins' linear response", "settings": {"transition": "Curie", "functional": "r2SCAN"}}, "method": {"name": "the spins' linear response, for the crystal as relaxed in r²SCAN", "program": "dft"}, "caution": "The crystal's structure or ground state is in some doubt; see the notes after the results.", "structure": {"cell": {"a": 5.535, "c": 13.616}, "sites": [["Pd", "3a", 0, 0, 0], ["Pd", "3b", 0, 0, 0.5], ["Pd", "9d", 0.5, 0, 0.5], ["Pt", "9e", 0.5, 0, 0]], "relaxed_in": "r²SCAN", "starting_structure": "a calculated one from the Alexandria database"}, "ground_state": {"method": "r²SCAN", "program": "dft", "energy_above_hull_meV_per_atom": 0, "magnetic_order": "ferromagnetic", "kind_of_order_is_decided_in_this_method": false}, "notes_on_the_results": {"notes": ["The calculation in r²SCAN gave no ordering temperature. In this calculation the moments die, so there is nothing to couple.", "The remaining notes are on the crystal's structure and ground state.", "The magnetic order is undecided, since the lowest states are too close to rank with confidence. DFT often gives a metal weak moments that the real one lacks, so this one's may not be real.", "Spin–orbit coupling takes the ground state's largest spin moment from 0.38 to 0.23 μB."]}, "run_times": {"this_calculation": ["r²SCAN single point (8 atoms, 5×5×5 k-mesh, spin-polarised, light settings): 14 s on 4 vCPUs (AMD EPYC)."]}}